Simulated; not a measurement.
{"material": "Tl(0001) on Al-ended Ti₂AlC(0001) (211 MAX structure)", "family": "metal films on conducting carbides and nitrides", "design": {"metal": "Tl(0001)", "substrate": "Ti2AlC(0001):Al"}, "interface": "Tl(0001) on Al-ended Ti₂AlC(0001) (211 MAX structure)", "metal_structure": "hcp", "model": "A clean film on a clean face, at 0 K. It is strained to a common cell with at least six of its atoms to a layer, and never to a smaller one or a multiple of that, even where the two lattices match, so it usually meets the face at many different sites. The work of adhesion is the work to part them, or twice the metal's surface energy if that is less. The contact angle follows from it by the Young–Dupré equation.", "method": "r²SCAN+rVV10 with PAW at 450 eV, in the DFT code. The learned potential PET-MAD searched for the face's reconstruction and the film's placing, and DFT relaxed the lowest that it found, with the ceramic's lower half held and the film's outer layers rigid. There is no dipole correction. Each material's crystal and surface energy, and an insulator's band edges, were calculated once beforehand, and aren't among this design's timed runs.", "check_against_measurements": {"summary": "The work of adhesion was compared with published wetting, mostly read at second hand (Samsonov 1980, Xiao 1996, Nicholas 1998, Frage 2002, and others). Nearly all is of liquid drops, whose works were divided by 0.78, the median ratio of the liquids' measured tensions to the calculated surface energies. Only six pairs on these crystals were scored, too few for a verdict. Changes between Ag, Cu, Co and Ni on TiN were 0.89 J/m² off, against 1.68 for predicting none. The one change of substrate was 2.7 J/m² off, against a single doubtful angle for Co on ZrN, so the least change is supported only for a change of metal. On TiN and TiC, Ag, Cu, Co and Sn came out 0.5 to 1.2 J/m² too high. Pairs that reacted in the laboratory or were disputed were left out, though some are allowed here, such as Co on TiC. The angle was not scored, and the height is unchecked. Those six are all on the rock salt structure. Two that were found later, Cu on Mo₂C and Ag on Ti₂SnC, were missed by 0.1 and 0.2 J/m². The second was calculated to wet fully, so its value is just twice silver's surface energy. The other structures are unchecked, as are films of Sb, Bi and compounds.", "properties": {"work of adhesion": {"bar": "missed, with an error in a change of 1.30 J/m² where at most 0.45 was allowed, on 4 independent changes where 8 were needed", "least_change_taken_as_resolved": "1.5 J/m²"}}}, "warnings": ["This face's ending names its highest atoms, or an ionic crystal's highest cation, which needn't make up its whole outer plane."], "work_of_adhesion_J_per_m2": 0.94, "work_to_part_J_per_m2": 1.17, "work_to_part_before_sides_relax_J_per_m2": 1.28, "work_to_part_by_PET_MAD_J_per_m2": 1.01, "given_back_as_sides_relax_J_per_m2": {"film": 0.11, "ceramic": 0.01}, "contact_angle_degrees": 0, "metal_surface_energy_J_per_m2": 0.47, "ceramic_surface_energy_mean_of_both_faces_J_per_m2": 2.33, "first_layer_above_highest_ceramic_atom_angstrom": 2.62, "first_layer_to_nearest_ceramic_atom": {"Tl–Al": {"least_angstrom": 2.86, "mean_angstrom": 2.94, "film_atoms": 7, "film_atoms_near_the_least": 7, "near_means_within_angstrom": 0.35}, "Tl–Ti": {"least_angstrom": 4.82, "mean_angstrom": 5.02, "film_atoms": 7, "film_atoms_near_the_least": 6, "near_means_within_angstrom": 0.35}, "Tl–C": {"least_angstrom": 6.05, "mean_angstrom": 6.16, "film_atoms": 7, "film_atoms_near_the_least": 6, "near_means_within_angstrom": 0.35}}, "in_the_top_angstrom_of_a_cell_of_the_bare_face": "1 Al", "area_angstrom2": 72.5, "film_principal_strains": [-0.009, -0.009], "angle_as_laid_between_film_shortest_in_plane_bond_and_face_shortest_repeat_degrees": 19.1, "k_mesh": [3, 3, 1], "crystals": ["Ti₂AlC is indexed in P63/mmc, with a = 3.049 Å, c = 13.687 Å, as DFT relaxed it. It started from the Materials Project's entry mp-12990, which PET-MAD relaxed first."], "structure_relaxed_by_PET_MAD": {"cell_angstrom": [[-4.574, -7.923, 0.0], [9.148, 0.0, 0.0], [0.0, 0.0, 33.543]], "elements": ["Al", "Al", "Al", "Al", "Al", "Al", "Al", "Al", "Al", "Ti", "Ti", "Ti", "Ti", "Ti", "Ti", "Ti", "Ti", "Ti", "C", "C", "C", "C", "C", "C", "C", "C", "C", "Ti", "Ti", "Ti", "Ti", "Ti", "Ti", "Ti", "Ti", "Ti", "Al", "Al", "Al", "Al", "Al", "Al", "Al", "Al", "Al", "Ti", "Ti", "Ti", "Ti", "Ti", "Ti", "Ti", "Ti", "Ti", "C", "C", "C", "C", "C", "C", "C", "C", "C", "Ti", "Ti", "Ti", "Ti", "Ti", "Ti", "Ti", "Ti", "Ti", "Tl", "Tl", "Tl", "Tl", "Tl", "Tl", "Tl", "Tl", "Tl", "Tl", "Tl", "Tl", "Tl", "Tl", "Tl", "Tl", "Tl", "Tl", "Tl", "Tl", "Tl", "Tl", "Tl", "Tl", "Tl", "Tl", "Tl", "Tl"], "positions_angstrom": [[6.077, -1.716, 16.864], [-0.1, -1.794, 16.857], [3.036, -1.77, 16.885], [4.648, -4.463, 16.863], [-1.519, -4.419, 16.88], [1.556, -4.403, 16.867], [3.058, -7.03, 16.825], [-3.072, -7.097, 16.854], [0.014, -6.965, 16.87], [7.616, -0.881, 14.635], [1.516, -0.892, 14.646], [4.567, -0.877, 14.647], [6.1, -3.52, 14.647], [-0.003, -3.528, 14.646], [3.054, -3.527, 14.648], [4.574, -6.168, 14.635], [-1.532, -6.166, 14.646], [1.524, -6.163, 14.638], [4.572, -7.929, 13.475], [-1.53, -7.928, 13.483], [1.518, -7.925, 13.476], [7.622, -2.646, 13.477], [1.524, -2.649, 13.483], [4.573, -2.642, 13.484], [6.098, -5.283, 13.477], [-0.004, -5.286, 13.477], [3.049, -5.284, 13.477], [6.095, -1.764, 12.33], [-0.002, -1.767, 12.33], [3.047, -1.766, 12.334], [4.573, -4.403, 12.331], [-1.527, -4.405, 12.33], [1.522, -4.405, 12.33], [3.046, -7.046, 12.329], [-3.052, -7.047, 12.331], [-0.006, -7.046, 12.33], [7.624, -0.88, 10.059], [1.525, -0.88, 10.059], [4.574, -0.88, 10.059], [6.099, -3.521, 10.059], [0.0, -3.521, 10.059], [3.049, -3.521, 10.059], [4.574, -6.162, 10.059], [-1.525, -6.162, 10.059], [1.525, -6.162, 10.059], [6.098, -1.761, 7.792], [-0.001, -1.761, 7.792], [3.049, -1.761, 7.792], [4.574, -4.402, 7.792], [-1.525, -4.402, 7.792], [1.524, -4.402, 7.792], [3.049, -7.043, 7.792], [-3.05, -7.043, 7.792], [-0.001, -7.043, 7.792], [9.148, -0.0, 6.618], [3.049, -0.0, 6.618], [6.098, -0.0, 6.618], [7.623, -2.641, 6.618], [1.524, -2.641, 6.618], [4.574, -2.641, 6.618], [6.098, -5.282, 6.618], [-0.001, -5.282, 6.618], [3.049, -5.282, 6.618], [7.623, -0.88, 5.5], [1.524, -0.88, 5.5], [4.574, -0.88, 5.5], [6.098, -3.521, 5.5], [-0.0, -3.521, 5.5], [3.049, -3.521, 5.5], [4.574, -6.162, 5.5], [-1.525, -6.162, 5.5], [1.524, -6.162, 5.5], [-1.103, -11.722, 19.463], [2.397, -10.66, 19.485], [4.879, -12.924, 19.5], [2.968, -7.262, 19.654], [1.648, -13.879, 19.524], [8.934, -8.437, 19.453], [5.691, -9.333, 19.474], [7.537, -9.842, 22.378], [1.653, -8.719, 22.432], [4.275, -10.968, 22.416], [-2.261, -13.235, 22.439], [1.003, -12.104, 22.414], [3.623, -14.372, 22.423], [4.933, -7.579, 22.444], [-0.959, -11.738, 25.285], [2.308, -10.606, 25.285], [4.922, -12.869, 25.285], [2.962, -7.21, 25.285], [1.655, -14.001, 25.285], [8.843, -8.342, 25.285], [5.575, -9.474, 25.285], [7.536, -9.851, 28.043], [1.655, -8.719, 28.043], [4.268, -10.983, 28.043], [-2.266, -13.246, 28.043], [1.001, -12.115, 28.043], [3.615, -14.378, 28.043], [4.922, -7.588, 28.043]]}, "structure_relaxed_by_DFT": {"cell_angstrom": [[-4.574, -7.923, 0.0], [9.148, 0.0, 0.0], [0.0, 0.0, 33.543]], "elements": ["Al", "Al", "Al", "Al", "Al", "Al", "Al", "Al", "Al", "Ti", "Ti", "Ti", "Ti", "Ti", "Ti", "Ti", "Ti", "Ti", "C", "C", "C", "C", "C", "C", "C", "C", "C", "Ti", "Ti", "Ti", "Ti", "Ti", "Ti", "Ti", "Ti", "Ti", "Al", "Al", "Al", "Al", "Al", "Al", "Al", "Al", "Al", "Ti", "Ti", "Ti", "Ti", "Ti", "Ti", "Ti", "Ti", "Ti", "C", "C", "C", "C", "C", "C", "C", "C", "C", "Ti", "Ti", "Ti", "Ti", "Ti", "Ti", "Ti", "Ti", "Ti", "Tl", "Tl", "Tl", "Tl", "Tl", "Tl", "Tl", "Tl", "Tl", "Tl", "Tl", "Tl", "Tl", "Tl", "Tl", "Tl", "Tl", "Tl", "Tl", "Tl", "Tl", "Tl", "Tl", "Tl", "Tl", "Tl", "Tl", "Tl"], "positions_angstrom": [[6.092, -1.764, 16.886], [-0.088, -1.794, 16.885], [3.034, -1.771, 16.916], [4.645, -4.46, 16.892], [-1.522, -4.416, 16.908], [1.505, -4.383, 16.889], [3.048, -7.032, 16.851], [-3.029, -7.063, 16.881], [0.021, -6.963, 16.893], [7.619, -0.882, 14.644], [1.519, -0.885, 14.653], [4.572, -0.879, 14.655], [6.1, -3.525, 14.649], [-0.004, -3.525, 14.648], [3.052, -3.526, 14.656], [4.575, -6.168, 14.645], [-1.525, -6.163, 14.648], [1.525, -6.161, 14.644], [4.574, -7.927, 13.491], [-1.528, -7.927, 13.497], [1.52, -7.924, 13.491], [7.622, -2.643, 13.488], [1.526, -2.645, 13.497], [4.573, -2.641, 13.499], [6.099, -5.284, 13.489], [-0.002, -5.284, 13.488], [3.05, -5.282, 13.492], [6.096, -1.762, 12.35], [0.001, -1.763, 12.349], [3.049, -1.763, 12.354], [4.573, -4.401, 12.35], [-1.526, -4.403, 12.348], [1.525, -4.402, 12.35], [3.048, -7.044, 12.348], [-3.05, -7.046, 12.35], [-0.003, -7.046, 12.35], [7.624, -0.88, 10.059], [1.525, -0.88, 10.059], [4.574, -0.88, 10.059], [6.099, -3.521, 10.059], [0.0, -3.521, 10.059], [3.049, -3.521, 10.059], [4.574, -6.162, 10.059], [-1.525, -6.162, 10.059], [1.525, -6.162, 10.059], [6.098, -1.761, 7.792], [-0.001, -1.761, 7.792], [3.049, -1.761, 7.792], [4.574, -4.402, 7.792], [-1.525, -4.402, 7.792], [1.524, -4.402, 7.792], [3.049, -7.043, 7.792], [-3.05, -7.043, 7.792], [-0.001, -7.043, 7.792], [9.148, -0.0, 6.618], [3.049, -0.0, 6.618], [6.098, -0.0, 6.618], [7.623, -2.641, 6.618], [1.524, -2.641, 6.618], [4.574, -2.641, 6.618], [6.098, -5.282, 6.618], [-0.001, -5.282, 6.618], [3.049, -5.282, 6.618], [7.623, -0.88, 5.5], [1.524, -0.88, 5.5], [4.574, -0.88, 5.5], [6.098, -3.521, 5.5], [-0.0, -3.521, 5.5], [3.049, -3.521, 5.5], [4.574, -6.162, 5.5], [-1.525, -6.162, 5.5], [1.524, -6.162, 5.5], [-1.17, -11.702, 19.478], [2.439, -10.636, 19.544], [4.858, -12.954, 19.529], [2.983, -7.232, 19.699], [1.627, -13.832, 19.563], [8.983, -8.473, 19.465], [5.72, -9.256, 19.503], [7.543, -9.84, 22.389], [1.652, -8.738, 22.397], [4.281, -10.981, 22.356], [-2.27, -13.227, 22.378], [0.989, -12.112, 22.364], [3.628, -14.382, 22.362], [4.936, -7.589, 22.386], [-0.958, -11.737, 25.162], [2.309, -10.605, 25.162], [4.923, -12.868, 25.162], [2.962, -7.209, 25.162], [1.656, -14.0, 25.162], [8.843, -8.341, 25.162], [5.576, -9.473, 25.162], [7.536, -9.85, 27.92], [1.656, -8.718, 27.92], [4.269, -10.982, 27.92], [-2.265, -13.246, 27.92], [1.002, -12.114, 27.92], [3.616, -14.377, 27.92], [4.923, -7.587, 27.92]]}, "work_of_adhesion_is_capped": "The calculated work to part is larger than the metal's own work of cohesion, so the work of adhesion is the latter. The work to part is the interface's, and a margin of under about 0.1 J/m² doesn't settle which would break first.", "run_times": ["search of a film's placings with PET-MAD (100 atoms): 34 s on 16 vCPUs (AMD EPYC).", "r²SCAN+rVV10 relaxation of a slab, 5 runs (28 to 100 atoms): 57 to 219 s each on 16 vCPUs (Intel Xeon)."]}